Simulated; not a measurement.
{"formula": "Ba4Sr5", "space_group": "I4/mmm", "property": "orbital make-up of the electronic states", "method": {"name": "r²SCAN, with Löwdin's projections of the states", "program": "our DFT code", "known_error": "In our tests on 61 crystals, our DFT code and VASP agreed within 0.05 eV on a centre and 1 point on a share nine times in ten, but another choice of orbitals often changes a share by 10 to 60% of itself, and typically moves a centre by 0.1 eV, or by 0.3 for an early metal's d and 0.7 for a metal's p."}, "notes": ["Our DFT code projects the states on free atoms' orbitals, made orthogonal by Löwdin's method, and our own script averages over energy, so counts and shares are approximate.", "A shell's centre is the mean energy of the middle 80% of its filled states, over all its element's atoms, and its marks are the means around their 10% and 90% points. Its count includes its share of the bonds, so a formally empty shell has one too.", "Energies are from the Fermi level, and states are counted down to −17 eV. A shell may have gaps between its marks, so its centre is a mean and needn't be a level. Weight in a distant band can pull a mark far out, and the centre too.", "Densities of states are of both spins, and are converged to about 5%, except beside narrow peaks and in dips. Those at the Fermi level are averaged over about 0.1 eV, so beside a steep edge they take in its tail.", "The rest of the states lies in shells that aren't named, such as most elements' outer s, or in no orbital, as between the atoms. Most metals' empty p shells aren't projected on, so their neighbours' counts and shares take in part of that weight.", "The empty d shells of Ba and Sr are projected on for the shares, and not for the counts.", "The d shells of Ba and Sr are wide enough to take in part of the neighbours' states, so their weight at the Fermi level can be too high.", "These states are calculated without spin–orbit coupling, which would split Ba 5p."], "caution": "The crystal's structure or ground state is in some doubt; see the notes after the results.", "values": {"filled_shells": {"Ba 5p": {"electrons_per_atom": 6.0, "centre_eV": -14.7, "lower_mark_eV": -14.8, "upper_mark_eV": -14.6}}, "states_at_the_fermi_level_per_eV_per_atom": 1.1, "mean_states_per_eV_per_atom_in_ranges_from_the_fermi_level": {"−1.5 to 0 eV": 0.95, "−0.3 to 0 eV": 0.93, "0 to 0.3 eV": 1.29, "0 to 1.5 eV": 1.79}, "shares_at_the_fermi_level_percent": {"Ba 5d": 42, "Sr 4d": 38, "the rest": 19}, "states_at_the_fermi_level_per_eV_per_atom_of_its_element": {"Ba 5d": 1.04, "Sr 4d": 0.76}}, "structure": {"cell": {"a": 13.372, "c": 6.227}, "sites": [["Ba", "8i", 0.3285, 0, 0], ["Sr", "2a", 0, 0, 0], ["Sr", "8h", 0.3361, 0.3361, 0]], "relaxed_in": "r²SCAN", "starting_structure": "a calculated one from the Alexandria database"}, "ground_state": {"method": "r²SCAN", "program": "our DFT code", "energy_above_hull_meV_per_atom": 19, "magnetic_order": "antiferromagnetic"}, "notes_on_the_results": {"notes": ["Within 1.5 eV of the Fermi level the density of states, per eV and atom and averaged over about 0.1 eV, is highest (2.09) at +0.85 eV. Within 1.5 eV of the Fermi level it is lowest (0.58) at the lower end of that range.", "The remaining notes are on the crystal's structure and ground state.", "Only some starts reach its moments, and DFT often gives such a metal moments that the real one lacks, so this one's may not be real.", "In its magnetic order, a distortion strains the crystal by up to 0.4% and shifts atoms by up to 0.01 Å, which is averaged out in the structure that is given."]}, "run_times": {"this_property": ["Our DFT code, r²SCAN single point with density of states, 4 runs (18 atoms, 4×4×4 k-mesh, 294-point k-mesh for the density of states, spin-polarised): 7.3 to 18 min each on 16 vCPUs (AMD EPYC), summing to 48 min.", "Of these, the runs added for the analysis of the shells (methods run: r²SCAN) used 5.9 vCPU-hours.", "Of these, the runs added for the analysis of the Fermi level (methods run: r²SCAN) used 6.8 vCPU-hours.", "A calculation may also rest on runs that weren't added for it."]}}